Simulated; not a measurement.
{"formula": "C14H10F2O4S2", "space_group": "P-1", "property": "electric field gradients and quadrupole couplings", "method": {"name": "r²SCAN+rVV10", "program": "dft", "known_error": "In our tests on 74 crystals, 83 quadrupole couplings of various elements lay typically 10% from the measured ones, and within 25% four times in five, though small ones can be far off."}, "notes": ["The gradients are for atoms at rest. Vzz is the tensor's principal value of largest size. A coupling is the size of eQVzz/h, for the isotope's tabulated quadrupole moment Q (Stone, IAEA, INDC(NDS)-0833, 2021). A site's number counts its element's sites in the structure's order.", "Our tests had no ²H. Where water or a CH₃, NH₃ or NH₄ group turns, a measured coupling is an average, and can be far smaller.", "The remaining notes are on the crystal's structure and ground state.", "In a crystal of molecules, the gap in r²SCAN+rVV10 was typically 35 to 45% narrower than by G₀W₀ in our tests."], "caution": "Some of these results are doubtful; see the notes after them.", "values": {"sites": {"C1": {"Vzz_1e21_V_per_m2": 4.18, "asymmetry": 0.17}, "C2": {"Vzz_1e21_V_per_m2": 4.06, "asymmetry": 0.12}, "C3": {"Vzz_1e21_V_per_m2": 3.93, "asymmetry": 0.1}, "C4": {"Vzz_1e21_V_per_m2": 4.1, "asymmetry": 0.11}, "C5": {"Vzz_1e21_V_per_m2": 1.73, "asymmetry": 0.94}, "C6": {"Vzz_1e21_V_per_m2": -1.72, "asymmetry": 0.96}, "C7": {"Vzz_1e21_V_per_m2": 4.15, "asymmetry": 0.2}, "C8": {"Vzz_1e21_V_per_m2": 1.42, "asymmetry": 0.41}, "C9": {"Vzz_1e21_V_per_m2": 1.14, "asymmetry": 0.41}, "C10": {"Vzz_1e21_V_per_m2": -2.8, "asymmetry": 0.76}, "C11": {"Vzz_1e21_V_per_m2": 1.66, "asymmetry": 0.53}, "C12": {"Vzz_1e21_V_per_m2": 1.14, "asymmetry": 0.41}, "C13": {"Vzz_1e21_V_per_m2": 4.24, "asymmetry": 0.21}, "C14": {"Vzz_1e21_V_per_m2": -2.82, "asymmetry": 0.77}, "H1": {"Vzz_1e21_V_per_m2": 2.73, "asymmetry": 0.07, "isotope": "2H", "quadrupole_coupling_size_MHz": 0.189, "highest_NQR_line_MHz": 0.145}, "H2": {"Vzz_1e21_V_per_m2": 2.61, "asymmetry": 0.07, "isotope": "2H", "quadrupole_coupling_size_MHz": 0.18, "highest_NQR_line_MHz": 0.139}, "H3": {"Vzz_1e21_V_per_m2": 2.74, "asymmetry": 0.05, "isotope": "2H", "quadrupole_coupling_size_MHz": 0.19, "highest_NQR_line_MHz": 0.145}, "H4": {"Vzz_1e21_V_per_m2": 2.71, "asymmetry": 0.07, "isotope": "2H", "quadrupole_coupling_size_MHz": 0.187, "highest_NQR_line_MHz": 0.144}, "H5": {"Vzz_1e21_V_per_m2": 2.75, "asymmetry": 0.07, "isotope": "2H", "quadrupole_coupling_size_MHz": 0.19, "highest_NQR_line_MHz": 0.146}, "H6": {"Vzz_1e21_V_per_m2": 2.69, "asymmetry": 0.07, "isotope": "2H", "quadrupole_coupling_size_MHz": 0.186, "highest_NQR_line_MHz": 0.143}, "H7": {"Vzz_1e21_V_per_m2": 2.97, "asymmetry": 0.06, "isotope": "2H", "quadrupole_coupling_size_MHz": 0.205, "highest_NQR_line_MHz": 0.157}, "H8": {"Vzz_1e21_V_per_m2": 2.72, "asymmetry": 0.05, "isotope": "2H", "quadrupole_coupling_size_MHz": 0.188, "highest_NQR_line_MHz": 0.143}, "H9": {"Vzz_1e21_V_per_m2": 2.62, "asymmetry": 0.08, "isotope": "2H", "quadrupole_coupling_size_MHz": 0.181, "highest_NQR_line_MHz": 0.139}, "H10": {"Vzz_1e21_V_per_m2": 2.8, "asymmetry": 0.06, "isotope": "2H", "quadrupole_coupling_size_MHz": 0.193, "highest_NQR_line_MHz": 0.148}, "O1": {"Vzz_1e21_V_per_m2": 18.2, "asymmetry": 0.98, "isotope": "17O", "quadrupole_coupling_size_MHz": 11.3, "highest_NQR_line_MHz": 2.99}, "O2": {"Vzz_1e21_V_per_m2": -18.0, "asymmetry": 0.99, "isotope": "17O", "quadrupole_coupling_size_MHz": 11.2, "highest_NQR_line_MHz": 2.96}, "O3": {"Vzz_1e21_V_per_m2": -18.8, "asymmetry": 0.87, "Vzz_axis": "at 89° to its shortest bond (to C)", "isotope": "17O", "quadrupole_coupling_size_MHz": 11.7, "highest_NQR_line_MHz": 3.15}, "O4": {"Vzz_1e21_V_per_m2": -18.7, "asymmetry": 0.87, "Vzz_axis": "at 89° to its shortest bond (to C)", "isotope": "17O", "quadrupole_coupling_size_MHz": 11.6, "highest_NQR_line_MHz": 3.12}, "S1": {"Vzz_1e21_V_per_m2": 17.4, "asymmetry": 0.74, "isotope": "33S", "quadrupole_coupling_size_MHz": 29.2, "highest_NQR_line_MHz": 15.9}, "S2": {"Vzz_1e21_V_per_m2": 17.4, "asymmetry": 0.74, "isotope": "33S", "quadrupole_coupling_size_MHz": 29.2, "highest_NQR_line_MHz": 15.9}, "F1": {"Vzz_1e21_V_per_m2": 28.4, "asymmetry": 0.08}, "F2": {"Vzz_1e21_V_per_m2": 28.2, "asymmetry": 0.08}}}, "structure": {"cell": {"a": 6.697, "b": 10.086, "c": 10.554, "alpha": 101.58, "beta": 104.42, "gamma": 99.44}, "sites": [["C", "2i", 0.0732, 0.444, 0.1564], ["C", "2i", 0.1673, 0.4361, 0.2989], ["C", "2i", 0.25, 0.0068, 0.1262], ["C", "2i", 0.2554, 0.7973, 0.6479], ["C", "2i", 0.2571, 0.8973, 0.3133], ["C", "2i", 0.2681, 0.8529, 0.4351], ["C", "2i", 0.2687, 0.3519, 0.7139], ["C", "2i", 0.2856, 0.8769, 0.0941], ["C", "2i", 0.2884, 0.814, 0.2027], ["C", "2i", 0.3048, 0.6659, 0.2002], ["C", "2i", 0.3234, 0.6985, 0.5723], ["C", "2i", 0.3301, 0.7317, 0.4493], ["C", "2i", 0.3662, 0.3256, 0.8484], ["C", "2i", 0.4125, 0.6512, 0.3446], ["H", "2i", 0.0965, 0.6005, 0.8807], ["H", "2i", 0.0801, 0.4801, 0.3661], ["H", "2i", 0.102, 0.2999, 0.674], ["H", "2i", 0.1499, 0.391, 0.0878], ["H", "2i", 0.1679, 0.3295, 0.3052], ["H", "2i", 0.285, 0.4635, 0.7236], ["H", "2i", 0.3106, 0.8305, -0.0004], ["H", "2i", 0.3024, 0.3764, 0.9256], ["H", "2i", 0.3383, 0.2136, 0.8412], ["H", "2i", 0.3745, 0.6106, 0.6034], ["O", "2i", 0.0949, 0.5871, 0.1523], ["O", "2i", 0.368, 0.295, 0.6162], ["O", "2i", 0.3838, 0.5095, 0.3459], ["O", "2i", 0.4106, 0.6146, 0.1073], ["S", "2i", 0.2012, 0.931, 0.5752], ["S", "2i", 0.2187, 0.0553, 0.2851], ["F", "2i", 0.2374, 0.0961, 0.0486], ["F", "2i", 0.2353, 0.8021, 0.7714]], "relaxed_in": "r²SCAN+rVV10", "starting_structure": "a measured one from the Crystallography Open Database"}, "ground_state": {"method": "r²SCAN+rVV10", "program": "dft", "energy_above_hull_meV_per_atom": 350, "magnetic_order": "none"}, "notes_on_the_results": {"notes": ["By Löwdin's projections, O1's p orbital along the axis of Vzz holds 1.23 electrons, and the two across it 1.75 each on average; O3's p orbital along the axis of Vzz holds 1.89 electrons, and the two across it 1.42 each on average; O4's p orbital along the axis of Vzz holds 1.89 electrons, and the two across it 1.43 each on average. These counts move charge from anions to cations, so they compare only between sites with like neighbours, and to about 0.03 electron. In our tests such counts followed large changes of a gradient, but not always those of about 10%.", "Where the asymmetry is near 1, Vzz's sign and axis say little.", "The remaining notes are on the crystal's structure and ground state.", "Its volume ends 6% smaller than in the measured structure from which it began. The calculation leaves out thermal and zero-point expansion."]}, "run_times": {"this_property": ["r²SCAN+rVV10 single point with electric field gradients (64 atoms, 60 k-points): 29 s on 16 vCPUs (Intel Xeon).", "r²SCAN+rVV10 single point (64 atoms, 60 k-points): 25 s on 16 vCPUs (AMD EPYC).", "Together these used 14 vCPU-minutes."]}}